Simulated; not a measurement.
{"formula": "Y2Fe17N3", "space_group": "R-3m", "property": "relaxed structure and formation energy", "method": {"name": "r²SCAN", "program": "dft", "known_error": "On magnetic metals in our tests, it missed measured formation enthalpies by 0.08 eV per atom and volumes by 2% on average. Its competing phases and elements may have used any of our builds. Put on one zero, their energies agreed within 0.13 meV per atom in nine of ten, but about one magnetic run in fifty ended in another state."}, "notes": ["A learned potential took the relaxation's first steps, and DFT finished it. No distortion of lower symmetry was looked for, except any that an order of spins or orbitals brings, so the crystal may be unstable against one.", "The hull is built from a list of measured and predicted phases of these elements, in the same method. Most of those were relaxed by a learned potential and then loosely by DFT, which in a few left the potential's cell as it was.", "In our tests the cohesive energies of 22 transition metals missed by 0.4 eV per atom on average, and a compound carries its elements' errors in proportion.", "The states at the Fermi level are averaged over about 0.1 eV.", "A label such as Fe1 counts that element's sites, in the structure's order.", "r²SCAN can give a metal moments that are too large, or that the real one lacks, and can choose the wrong order.", "r²SCAN puts the magnetic metals Cr, Fe and Co too low in energy beside many of their compounds, so this crystal's energy above the hull may be too high."], "values": {"formation_energy_eV_per_atom": -0.265, "energy_above_hull_meV_per_atom": 116, "cohesive_energy_eV_per_atom": 4.9, "band_gap_eV": 0.0, "states_at_fermi_level_per_eV_per_atom": 0.41, "unenhanced_sommerfeld_coefficient_mJ_per_K2_per_mol_of_atoms": 0.98, "density_g_per_cm3": 7.08, "volume_Å3_per_atom": 12.47, "magnetic_order": "ferromagnetic", "kind_of_order_is_decided_in_this_method": true, "net_moment_μB_per_formula_unit": 44.35, "dimensions_of_bonding": 3, "is_polar": false, "nearest_neighbours_Å": {"Fe–N": 1.89, "Fe–Fe": 2.41, "Y–N": 2.51}, "neighbours": {"Y": "3 N at 2.51 Å and 13 Fe at 3.09 to 3.18 Å", "Fe1": "13 Fe (1 at 2.41, 6 at 2.66 and 6 at 2.74 Å) and 1 Y at 3.09 Å", "Fe2": "10 Fe (4 at 2.46, 4 at 2.48 and 2 at 2.66 Å)", "Fe3": "1 N at 1.89 Å, 10 Fe at 2.46 to 2.74 Å and 2 Y at 3.14 Å", "Fe4": "1 N at 1.93 Å, 9 Fe at 2.48 to 2.70 Å and 2 Y at 3.16 and 3.18 Å", "N": "4 Fe (2 at 1.89 and 2 at 1.93 Å) and 2 Y at 2.51 Å [NFe₄Y₂ octahedron]"}, "lowest_mixture_of_other_formulas": [{"formula": "Fe8N", "space_group": "I4/mmm", "share_of_atoms": 0.409, "formation_energy_eV_per_atom": -0.06, "structure_is_from": "the Materials Project"}, {"formula": "Fe", "share_of_atoms": 0.409}, {"formula": "YN", "space_group": "Fm-3m", "share_of_atoms": 0.182, "formation_energy_eV_per_atom": -1.959, "structure_is_from": "the Materials Project"}], "energy_above_that_mixture_meV_per_atom": 116}, "structure": {"cell": {"a": 8.686, "c": 12.593}, "sites": [["Y", "6c", 0, 0, 0.341], ["Fe", "6c", 0, 0, 0.0959], ["Fe", "9d", 0.5, 0, 0.5], ["Fe", "18f", 0.2829, 0, 0], ["Fe", "18h", 0.1625, 0.8375, 0.18], ["N", "9e", 0.5, 0, 0]], "relaxed_in": "r²SCAN", "before_relaxation": {"source": "a calculated one from the Materials Cloud three-dimensional crystals database, as copied in the data set Massive Atomic Diversity", "space_group": "R-3m", "cell": {"a": 8.48, "c": 12.339}, "sites": [["Y", "6c", 0, 0, 0.3428], ["Fe", "6c", 0, 0, 0.0951], ["Fe", "9d", 0.5, 0, 0.5], ["Fe", "18f", 0.2822, 0, 0], ["Fe", "18h", 0.1622, 0.8378, 0.1805], ["N", "9e", 0.5, 0, 0]]}}, "notes_on_the_results": {"notes": ["Through its 3 N, Y shares corners with 3 Y (Y–N–Y 180°). That count leaves out Fe.", "The formation energy is relative to hcp Y (ferromagnetic in r²SCAN, unlike the real metal; the moments lower that metal by about 40 meV per Y atom), ferromagnetic bcc Fe and N₂ molecules.", "No other structure of this formula was found to lie lower."]}, "run_times": {"relaxation_and_ground_state": ["The learned potential PET-OMat, first guess at the structure, which DFT may not use (22 atoms): 11 s on 4 vCPUs (AMD EPYC).", "r²SCAN single point, 8 runs: from 22 s (22 atoms, 175 k-points, light settings) to 79 s (22 atoms, 175 k-points, spin-polarised, light settings) on 4 vCPUs, summing to 6.3 min.", "r²SCAN single point, 6 runs (22 atoms, spin-polarised): from 9 s to 50 s (both of those: 175 k-points, light settings) on 16 vCPUs, summing to 2.6 min.", "r²SCAN single point, 4 runs (spin-polarised, light settings): from 3 s (44 atoms, 98 k-points) to 5 s (22 atoms, 175 k-points) on one H100 GPU, summing to 15 s.", "r²SCAN relaxation (22 atoms, 175 k-points, spin-polarised, 6 steps): 20 s on 16 vCPUs (AMD EPYC).", "r²SCAN relaxation, 2 runs (22 atoms, 175 k-points, spin-polarised): 85 s (5 steps) and 1.9 min (7 steps) on 4 vCPUs.", "r²SCAN single point, 3 runs (22 atoms, 175 k-points, spin-polarised, light settings): 1.8 to 2.7 min each on 4 vCPUs (AMD EPYC), summing to 6.8 min.", "r²SCAN single point (22 atoms, 400 k-points, spin-polarised): 99 s on 16 vCPUs (Intel Xeon).", "r²SCAN relaxation (22 atoms, 175 k-points, spin-polarised, 7 steps): 12 min on 4 vCPUs (Intel Xeon 6975P-C).", "r²SCAN single point with band energies (22 atoms, 400 k-points, bands at 98 k-points, spin-polarised): 51 s on 16 vCPUs (AMD EPYC).", "Together these used 3.3 vCPU-hours and 15 s of an H100."]}}